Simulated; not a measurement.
{"formula": "La2O2S", "space_group": "P-3m1", "property": "the gap and the moments in a hybrid functional", "method": {"name": "a hybrid functional, starting from the crystal as relaxed in r²SCAN", "program": "dft", "settings": {"hybrid": "r2SCAN0"}, "run_in": "r²SCAN0", "as_run": ["The DFT code calculated the crystal as relaxed in r²SCAN, with no atom moved, in r²SCAN0, which has 25% exact exchange at every range, with the rest of exchange and correlation from r²SCAN."], "in_general": "Bands and any moments are made self-consistent in the hybrid from the ground state's magnetic order, with atoms held and without spin–orbit coupling. The less a crystal screens, the more exact exchange it needs. In our tests against 125 nonmagnetic solids' measured gaps, HSE06 was mostly nearer where PBE0 gave under 5 eV, which averaged 0.5 too wide. PBE0 was nearer above. Beyond 6.5 eV both fell short. The DFT code gives the levels and the moments, and our own scripts find the band edges among them."}, "notes": ["The DFT code calculated the crystal as relaxed in r²SCAN, with no atom moved, in r²SCAN0, which has 25% exact exchange at every range, with the rest of exchange and correlation from r²SCAN."], "values": {"band_gap_by_r²SCAN0_in_eV": 5.02}, "structure": {"cell": {"a": 4.059, "c": 6.963}, "sites": [["La", "2d", "1/3", "2/3", 0.2807], ["O", "2d", "1/3", "2/3", 0.6277], ["S", "1a", 0, 0, 0]], "relaxed_in": "r²SCAN", "starting_structure": "a measured one from the Crystallography Open Database"}, "notes_on_the_results": {"notes": ["Band gap (r²SCAN0): 5.02 eV, indirect, from A to K. The least direct gap is 5.34 eV, at Γ. r²SCAN's own gap is 3.38 eV, and its least direct gap is 3.57 eV."]}, "run_times": {"this_calculation": ["r²SCAN0 single point with band energies (5 atoms, 75 k-points, bands at 5 k-points): 23 s on 16 vCPUs (Intel Xeon)."]}}